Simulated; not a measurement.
{"formula": "BaSeO3", "space_group": "P2_1/c", "property": "effective masses", "method": {"name": "r²SCAN without spin–orbit coupling or phonons, as the bare bands' conductivity masses, averaged over each edge's carriers at 300 K", "program": "The DFT code and BoltzTraP2 26.3.1", "known_error": "We have no test on bands as narrow as its holes', whose masses depend strongly on the functional, and whose real carriers often hop as small polarons, while in our tests the electrons' masses of 12 semiconductors were 8% off HSE06's."}, "notes": ["A carrier's mass is the harmonic mean over directions.", "The distance to the next band is the least at one k-point, among the states within 0.1 eV of the edge.", "Coordinates of k are in the reciprocal axes of the conventional cell.", "The remaining notes are on the crystal's structure and ground state.", "The gap in r²SCAN is typically 20 to 30% too narrow, by our tests."], "caution": "The crystal's structure or ground state is in some doubt; see the notes after the results.", "values": {"electron_mass_mₑ": 1.1, "electron_masses_by_direction_mₑ": {"at 9° from the normal to the bc plane": 0.51, "along b": 1.8, "at 9° from c": 3.1}, "electron_density_of_states_mass_mₑ": 1.4, "effective_density_of_conduction_states_at_300_K_per_cm3": 4.1e+19, "conduction_bottom_at": "zone-boundary point k = (0.5, 0, 0)", "distance_to_the_next_conduction_band_eV": 0.35, "hole_mass_mₑ": 5.6, "hole_masses_by_direction_mₑ": {"at 2° from a": 2.1, "along b": 24, "at 2° from the normal to the ab plane": 39}, "hole_density_of_states_mass_mₑ": 11, "effective_density_of_valence_states_at_300_K_per_cm3": 9.4e+20, "valence_top_at": "near k = (0.5, 0, −0.33)", "distance_to_the_next_valence_band_eV": 0.0}, "structure": {"cell": {"a": 6.989, "b": 7.444, "c": 8.956, "beta": 128.08}, "sites": [["Ba", "4e", 0.1488, 0.146, 0.3723], ["Se", "4e", 0.3501, 0.6696, 0.6099], ["O", "4e", 0.1092, 0.6834, 0.9907], ["O", "4e", 0.2275, 0.0093, 0.9633], ["O", "4e", 0.3667, 0.6092, 0.8002]], "relaxed_in": "r²SCAN", "starting_structure": "a calculated one from the Alexandria database"}, "ground_state": {"method": "r²SCAN", "program": "dft", "energy_above_hull_meV_per_atom": 40, "magnetic_order": "none"}, "notes_on_the_results": {"notes": ["The remaining notes are on the crystal's structure and ground state.", "The crystal lies 40 meV per atom above another structure of this formula, one from the Materials Project in space group P2_1/m."]}, "run_times": {"this_property": ["r²SCAN single point with band energies, 5 runs (20 atoms, 30 k-points): from 13 s (bands at 50 k-points) to 41 s (bands at 320 k-points) on 16 vCPUs (AMD EPYC), summing to 2.0 min.", "r²SCAN single point with band energies (20 atoms, 30 k-points, bands at 1 k-point): 13 s on 4 vCPUs (AMD EPYC).", "BoltzTraP2, band interpolation and Boltzmann transport (20 atoms, 6 bands, 562 irreducible k-points): 4 s on 4 vCPUs (Intel Xeon).", "Together these used 33 vCPU-minutes."]}}